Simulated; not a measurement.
{"formula": "Li6NpO6", "space_group": "R-3m", "property": "magnetic ground state among collinear orders", "method": {"name": "r²SCAN+U (U = 1 eV on Np)", "program": "dft", "known_error": "Our tests don't give its error for the magnetic order of a compound of Np or Pu, and it can choose the wrong order, or give one to a crystal that really has none."}, "notes": ["The moments are spins alone, and a site's is that within a sphere whose radius is about 0.4 of its atom's shortest bond.", "The values with spin–orbit coupling rest on a further run, with no atom moved and the spins started along c. All the others leave it out. A small change in an actinide's spin doesn't show that the coupling matters little.", "The moments on neptunium are the spins alone, without the orbital moment, which opposes the spin and is usually as large or larger. The real moments on neptunium, and their order, may be quite different, or they may vanish.", "With spin–orbit coupling a gap in r²SCAN+U is usually too narrow, so it needn't be nearer the real one than the gap without."], "caution": "Some of these results are doubtful; see the notes after them.", "values": {"magnetic_order": "antiferromagnetic", "kind_of_order_is_decided_in_this_method": false, "net_moment_μB_per_formula_unit": 0.0, "site_moments_μB": {"Np": [1.07, -1.07], "O": [0.05, -0.05]}, "with_spin_orbit": {"sizes_of_spin_moments_μB": {"Np": 0.98}}, "without_it_on_the_same_k_points": {"sizes_of_spin_moments_μB": {"Np": 1.07}}, "list_of_orders": [{"order": "the ground state's order (spins opposed in all of the Np–Np pairs at 5.39 Å)", "energy_meV_per_magnetic_atom": -0.6}, {"order": "spins opposed in half of the Np–Np pairs at 5.39 Å", "energy_meV_per_magnetic_atom": -0.5}, {"order": "spins opposed in 2/3 of the Np–Np pairs at 5.39 Å", "energy_meV_per_magnetic_atom": -0.4}, {"order": "spins opposed in 1/3 of the Np–Np pairs at 5.39 Å", "energy_meV_per_magnetic_atom": -0.4}, {"order": "parallel spins", "energy_meV_per_magnetic_atom": 0}]}, "structure": {"cell": {"a": 8.319, "c": 7.353}, "sites": [["Li", "18f", 0.354, 0, 0], ["Np", "3a", 0, 0, 0], ["O", "18h", 0.1232, 0.8768, 0.1464]], "relaxed_in": "r²SCAN+U (U = 1 eV on Np)", "starting_structure": "a calculated one, made by putting other elements into a structure from the Materials Project or the Crystallography Open Database and relaxing it with the learned potential PET-OMat"}, "ground_state": {"method": "r²SCAN+U", "program": "dft", "energy_above_hull_meV_per_atom": 0}, "notes_on_the_results": {"notes": ["By their coarse meshes of k-points, the list's energies can be several meV off.", "The lowest orders that were compared lie within 1 meV per magnetic atom of each other, so in this method the crystal would order only below about 10 K, if at all, unless other pairs of spins couple more strongly.", "The magnetic order is undecided, since the lowest states are too close to rank with confidence. One of them has a net moment of 1.0 μB per formula unit, and the values are for another. Spins are opposed in all of the Np–Np pairs at 5.39 Å and in none at 6.86 Å. The spins form alternating (001) layers, 2.5 Å apart.", "This is the lowest state found from six collinear starts. The list's distances and energies, per Np, are from rougher runs with fewer k-points, on the structure relaxed from parallel spins. With the full k-points, and relaxed only where that promised a gain, this state lies 0.4 meV per Np below parallel spins. Relaxing this order promised next to no gain, so its structure is the one to which the parallel start relaxed. The gap depends on the order: in r²SCAN+U and on the same k-points, another state, with a net moment of 1.0 μB per formula unit, has a gap that is 0.10 eV narrower. The list leaves out the state without moments, which lies at +907.", "The electrons with a U may settle in several states, and this is the lowest that a search found in this cell."]}}